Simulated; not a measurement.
{"formula": "Y4NiBi", "space_group": "P2_1/m", "property": "magnetic ground state among collinear orders", "method": {"name": "r²SCAN", "program": "dft", "known_error": "On metals with no moment on V to Ni or in an f shell in our tests, it told rightly whether a magnet has a net moment or is an antiferromagnet in 4 of 7, gave moments to 7 of 18 that have no magnetic order, and made weak magnets' moments several times too large. Its competing phases and elements may have used any of our builds. Put on one zero, their energies agreed within 0.13 meV per atom in nine of ten, but about one magnetic run in fifty ended in another state."}, "notes": ["The moments are spins alone, and a site's is that within a sphere whose radius is about 0.4 of its atom's shortest bond.", "A label such as Y2 counts that element's sites, in the structure's order.", "The values with spin–orbit coupling rest on a further run, with no atom moved and the spins started along c. All the others leave it out.", "The polarisation is averaged over about 0.1 eV.", "r²SCAN can give a metal moments that are too large, or that the real one lacks, and can choose the wrong order."], "caution": "Some of these results are doubtful; see the notes after them.", "values": {"magnetic_order": "ferromagnetic", "kind_of_order_is_decided_in_this_method": false, "net_moment_μB_per_formula_unit": 0.71, "magnetisation_T": 0.05, "site_moments_μB": {"Y2": 0.1, "Y3": 0.05, "Ni": -0.03}, "spin_polarisation_at_fermi_level_percent": 15, "with_spin_orbit": {"net_spin_moment_μB_per_formula_unit": 0.72}, "without_it_on_the_same_k_points": {"net_spin_moment_μB_per_formula_unit": 0.73}, "list_of_orders": [{"order": "parallel spins", "energy_meV_per_magnetic_atom": 0}, {"order": "no moments", "energy_meV_per_magnetic_atom": 40}]}, "structure": {"cell": {"a": 6.156, "b": 6.657, "c": 8.627, "beta": 109.71}, "sites": [["Y", "2e", 0.0542, 0.25, 0.4165], ["Y", "2e", 0.0993, 0.25, 0.8706], ["Y", "4f", 0.4864, -0.0006, 0.2976], ["Ni", "2e", 0.7504, 0.25, 0.5655], ["Bi", "2e", 0.7114, 0.25, 0.048]], "relaxed_in": "r²SCAN", "starting_structure": "a calculated one from the Alexandria database"}, "ground_state": {"method": "r²SCAN", "program": "dft", "energy_above_hull_meV_per_atom": 51}, "notes_on_the_results": {"notes": ["A rougher run with slight opposed spins ended close enough in energy to parallel spins that those may not be the lowest, so the kind of order isn't decided.", "By their coarse meshes of k-points, the list's energies can be several meV off.", "This is the lowest state found from seven collinear starts. The list's distances and energies, per magnetic atom, are from rougher runs with fewer k-points, on the structure relaxed from parallel spins. With the two compared states relaxed and with the full k-points, the best other state lies 34 meV per magnetic atom higher. Most of the moment lies outside the spheres of the atoms that count as magnetic, so these energies aren't couplings between those atoms' spins. One rougher run, whose opposed spins are slight within the atomic spheres, ended 9.2 meV per magnetic atom above parallel spins, and isn't counted among the other states. So parallel spins may lead by less or not at all. The atoms that count as magnetic here are 1/4 of the Y."]}}